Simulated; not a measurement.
{"formula": "Ca3RhZn3", "space_group": "C2/m", "property": "relaxed structure and formation energy", "method": {"name": "r²SCAN", "program": "dft", "known_error": "On alloys and other crystals with few anions or none in our tests, it missed measured formation enthalpies by 0.05 eV per atom and volumes by 1.5% on average. Its competing phases and elements may have used any of our builds. Put on one zero, their energies agreed within 0.13 meV per atom in nine of ten, but about one magnetic run in fifty ended in another state."}, "notes": ["A learned potential took the relaxation's first steps, and DFT finished it. No distortion of lower symmetry was looked for, except any that an order of spins or orbitals brings, so the crystal may be unstable against one.", "The hull is built from a list of measured and predicted phases of these elements, in the same method. Most of those were relaxed by a learned potential and then loosely by DFT, which in a few left the potential's cell as it was.", "In our tests the cohesive energies of 22 transition metals missed by 0.4 eV per atom on average, and a compound carries its elements' errors in proportion.", "The states at the Fermi level are averaged over about 0.1 eV.", "A label such as Ca1 counts that element's sites, in the structure's order.", "The formation energy is relative to fcc Ca, fcc Rh and hcp Zn.", "Our list of phases has no other structure of this formula, so none was compared."], "values": {"formation_energy_eV_per_atom": -0.36, "energy_above_hull_meV_per_atom": 27, "cohesive_energy_eV_per_atom": 2.66, "band_gap_eV": 0.0, "states_at_fermi_level_per_eV_per_atom": 0.64, "unenhanced_sommerfeld_coefficient_mJ_per_K2_per_mol_of_atoms": 1.51, "density_g_per_cm3": 4.25, "volume_Å3_per_atom": 23.42, "magnetic_order": "none", "dimensions_of_bonding": 3, "is_polar": false, "nearest_neighbours_Å": {"Rh–Zn": 2.49, "Zn–Zn": 2.56, "Ca–Rh": 3.01, "Ca–Zn": 3.02}, "neighbours": {"Ca1": "3 Rh (2 at 3.04 and 1 at 3.21 Å), 7 Zn at 3.13 to 3.42 Å and 4 Ca (1 at 3.57, 2 at 3.75 and 1 at 3.76 Å)", "Ca2": "7 Zn at 3.06 to 3.24 Å and 5 Ca (3 at 3.85 and 2 at 3.87 Å)", "Ca3": "2 Rh at 3.01 Å, 6 Zn at 3.02 to 3.33 Å and 5 Ca (2 at 3.75, 1 at 3.76 and 2 at 3.87 Å)", "Rh": "4 Zn (1 at 2.49, 2 at 2.52 and 1 at 2.56 Å) and 5 Ca (2 at 3.01, 2 at 3.04 and 1 at 3.21 Å)", "Zn1": "3 Rh (2 at 2.52 and 1 at 2.56 Å), 2 Zn at 3.00 Å and 6 Ca at 3.13 to 3.42 Å", "Zn2": "2 Zn at 2.56 and 2.66 Å (120° apart) and 7 Ca at 3.06 to 3.33 Å", "Zn3": "1 Rh at 2.49 Å, 1 Zn at 2.56 Å (Rh–Zn–Zn 121°) and 7 Ca (2 at 3.02, 2 at 3.21 and 3 at 3.24 Å)"}, "lowest_mixture_of_other_formulas": [{"formula": "Ca3RhZn2", "space_group": "Pnma", "share_of_atoms": 0.571, "formation_energy_eV_per_atom": -0.379, "structure_is_from": "Alexandria"}, {"formula": "Ca2RhZn3", "space_group": "P6_3/mmc", "share_of_atoms": 0.286, "formation_energy_eV_per_atom": -0.438, "structure_is_by_analogy": true}, {"formula": "CaZn2", "space_group": "Imma", "share_of_atoms": 0.143, "formation_energy_eV_per_atom": -0.318, "structure_is_from": "the Materials Project"}], "energy_above_that_mixture_meV_per_atom": 27}, "structure": {"cell": {"a": 10.834, "b": 4.156, "c": 15.198, "beta": 106.61}, "sites": [["Ca", "4i", 0.0216, 0, 0.3879], ["Ca", "4i", 0.1123, 0, 0.922], ["Ca", "4i", 0.2515, 0, 0.2435], ["Rh", "4i", 0.2776, 0, 0.6203], ["Zn", "4i", 0.3226, 0, 0.4635], ["Zn", "4i", 0.4047, 0, 0.9223], ["Zn", "4i", 0.4542, 0, 0.7674]], "relaxed_in": "r²SCAN", "before_relaxation": {"source": "a calculated one from the Alexandria database", "space_group": "C2/m", "cell": {"a": 10.928, "b": 4.171, "c": 15.286, "beta": 106.74}, "sites": [["Ca", "4i", 0.0226, 0, 0.3879], ["Ca", "4i", 0.1122, 0, 0.9217], ["Ca", "4i", 0.2503, 0, 0.2432], ["Rh", "4i", 0.2771, 0, 0.6216], ["Zn", "4i", 0.3277, 0, 0.4638], ["Zn", "4i", 0.4009, 0, 0.9226], ["Zn", "4i", 0.4597, 0, 0.7678]]}}, "notes_on_the_results": {"notes": ["No lower state came from starting with parallel spins."]}, "run_times": {"relaxation_and_ground_state": ["The learned potential PET-MAD, first guess at the structure, which DFT may not use (14 atoms): 18 s on 4 vCPUs (AMD EPYC).", "r²SCAN single point, 2 runs (14 atoms): 17 s (120 k-points, light settings) and 48 s (36 k-points, spin-polarised) on 4 vCPUs (AMD EPYC).", "r²SCAN single point, 3 runs (14 atoms): from 8 s to 21 s (both of those: 120 k-points, spin-polarised, light settings) on 16 vCPUs (AMD EPYC), summing to 43 s.", "r²SCAN relaxation, 2 runs (14 atoms, 5 steps): 14 s (120 k-points) and 17 s (288 k-points) on 16 vCPUs (AMD EPYC).", "r²SCAN single point with band energies (14 atoms, 144 k-points, bands at 236 k-points): 31 s on 16 vCPUs (AMD EPYC).", "Together these used 34 vCPU-minutes."]}}